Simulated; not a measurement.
{"material": "P4₂/mnm TaO₂(100) on Fm-3m InTe(111)", "family": "joints between two conductors", "design": {"substrate": "InTe", "film": "TaO2", "fit": 1}, "method": "One abrupt interface between two stoichiometric slabs in vacuum, at 0 K, with the film strained to the substrate. Indices are on the axes of each space group's standard setting. Each crystal was relaxed beforehand in r²SCAN+rVV10 in VASP. The learned potential PET-MAD ranked its faces and endings, and with D3 chose the arrangement, and but for magnetic metals and some other magnets set the film's thinning and inner displacements and each slab's far face, which DFT holds as they are. r²SCAN+rVV10 in our DFT code (PAW, 480 eV, dipole correction) relaxed up to 6 Å on each side of the interface, and the same atoms of each slab alone, for up to three pairs of endings. The values are those of the pair with the highest work of separation less the cost of its two cuts, which is the potential's less what the bare slabs gain in DFT.", "check_against_measurements": {"summary": "The works were compared with published values for 30 pairs. The 6 pairs of solid elements, whose values rest on estimated surface energies, were 0.27 J/m² off (root mean square), but the 24 of a metal on a carbide, nitride or boride, mostly measured as liquid drops and then raised by 28% (the median by which the solid metals' calculated surface energies exceed their liquids' measured surface tensions), were 1.3 J/m² too high on average, and their differences hardly beat predicting none (1.15 against 1.26 J/m²). The work functions of 41 faces, nearly all of elements, were 0.31 eV off, and 0.11 eV too low on average. Works between other compounds, and the distance, are unchecked. About a fifth of the library was added after this comparison: most of its magnets, ordered alloys and semimetals, every crystal of over 24 atoms, and those with Pr, Nd or a noble gas.", "properties": {"work of separation": {"bar": "missed, with an error in a change of 1.18 J/m², against a bar of 0.45 and 1.44 for predicting no change", "least_change_taken_as_resolved": "1.45 J/m²"}, "contact potential": {"bar": "missed, with an error in a change of 0.41 eV, against a bar of 0.30 and 0.82 for predicting no change", "least_change_taken_as_resolved": "0.45 eV"}}}, "warnings": ["Nothing tests how far the two crystals would react in time, or whether this interface could be grown. Other faces, endings or oxygen contents can give very different values."], "caution": "Some of these results are doubtful; see the notes after them.", "substrate": {"formula": "InTe", "space_group": "Fm-3m", "lattice_lengths_A": [6.197, 6.197, 6.197], "face": "(111)", "cells_in_the_ending": 1, "outer_planes_before_relaxing": "In, Te at 1.8 Å", "on_the_relaxed_bare_face": "each element's outermost atom lies at a depth of 0.0 Å for In and 1.9 Å for Te", "bare_work_function_eV": 4.17}, "film": {"formula": "TaO2", "space_group": "P4_2/mnm", "lattice_lengths_A": [4.948, 4.948, 2.853], "face": "(100)", "cells_in_the_ending": 1, "outer_planes_before_relaxing": "O, Ta at 1.1 Å, O at 2.1 Å, O at 2.5 Å", "on_the_relaxed_bare_face": "each element's outermost atom lies at a depth of 0.0 Å for O and 1.3 Å for Ta", "note": "The lattice lengths are the unstrained crystal's, and the bare levels the strained film's.", "bare_work_function_eV": 4.53}, "fit": "7 cells of TaO₂(100) on 6 of InTe(111), with [012] along [1-21], in 99.8 Å² and 153 atoms; the film is strained by +0.5% and +0.4% in the plane and −0.6% along its normal", "values": {"work_of_separation_J_per_m2": 0.58, "shortest_distance_across_A": 2.17, "contact_potential_eV": 0.36}, "standard_errors": {}, "definitions": {"work_of_separation_J_per_m2": "The energy to part the interface into two relaxed slabs, with the film still strained.", "shortest_distance_across_A": "The shortest distance between an atom of the substrate and one of the film.", "contact_potential_eV": "The film's work function less the substrate's, on the bare faces that join."}, "search": ["the learned potential PET-MAD, with D3's dispersion, relaxed 32 placings of 2 pairs of endings, and has a work of separation of 0.39 J/m² for this one", "InTe ends, before relaxing and in one cell of its face, in In, Te at 1.8 Å", "TaO₂ ends, before relaxing and in one cell of its face, in O, Ta at 1.1 Å, O at 2.1 Å, O at 2.5 Å"], "other_endings": ["in the same DFT with InTe ending in Te, In at 1.8 Å, which ranks 0.21 J/m² behind: contact potential −0.49 eV and work of separation 0.37 J/m², with a bare work function of 5.02 eV for InTe and Ta–Te nearest across (its joined cell's furthest atom, of Te, moved 2.10 Å; less sure, for a rearranged joined cell)"], "bonding": "shortest distance across 2.17 Å (O–In, the film's atom first); contacts within 1.17 times their covalent radii and 0.7 Å of both atoms' shortest: O–In 3.0 per nm² at 2.17–2.39 Å, Ta–In 3.0 per nm² at 3.04–3.23 Å", "structure": {"cell_A": [[0.0, 7.59, 0.0], [-13.147, 0.0, 0.0], [0.0, 0.0, 40.32]], "symbols": "Te In Te In Te In Te In Te In Te In Te In Te In Te In Te In Te In Te In Te In Te In Te In Te In Te In Te In Te In Te In Te In Te In Te In Te In O Ta O O Ta O O Ta O O Ta O O Ta O O Ta O O Ta O O Ta O O Ta O O Ta O O Ta O O Ta O O Ta O O Ta O O Ta O O Ta O O Ta O O Ta O O Ta O O Ta O O Ta O O Ta O O Ta O O Ta O O Ta O O Ta O O Ta O O Ta O O Ta O O Ta O O Ta O O Ta O O Ta O O Ta O O Ta O", "substrate_atoms": 48, "positions_from_the_learned_potential_A": [[-6.58, 1.25, 7.17], [-8.76, 7.57, 8.55], [-8.77, 2.53, 10.65], [-6.57, 1.27, 12.31], [-8.76, -0.0, 14.1], [-8.61, 2.5, 15.93], [-6.75, 1.16, 17.98], [-8.98, 7.47, 19.65], [-8.77, 5.05, 7.17], [-10.96, 3.78, 8.55], [-10.96, 6.33, 10.65], [-8.76, 5.06, 12.31], [-10.96, 3.8, 14.1], [-10.86, 6.29, 15.92], [-8.56, 4.99, 17.84], [-10.93, 4.15, 19.38], [-2.19, 1.25, 7.17], [-4.38, 7.57, 8.55], [-4.38, 2.53, 10.65], [-2.19, 1.27, 12.31], [-4.38, -0.0, 14.1], [-4.44, 2.54, 15.98], [-2.37, 1.29, 18.11], [-3.58, 6.9, 20.0], [-4.38, 5.05, 7.17], [-6.57, 3.78, 8.55], [-6.58, 6.33, 10.65], [-4.38, 5.06, 12.31], [-6.57, 3.8, 14.1], [-6.52, 6.4, 15.97], [-4.44, 5.12, 17.71], [-6.32, 3.76, 19.74], [-10.96, 1.25, 7.17], [-0.0, 7.57, 8.55], [-0.0, 2.53, 10.65], [-10.96, 1.27, 12.31], [0.0, 0.0, 14.1], [-13.14, 2.5, 15.79], [-10.87, 1.44, 17.86], [-13.11, 7.57, 18.7], [-0.0, 5.05, 7.17], [-2.19, 3.78, 8.55], [-2.19, 6.33, 10.65], [0.0, 5.06, 12.31], [-2.19, 3.8, 14.1], [-2.28, 6.33, 15.87], [-0.13, 4.94, 17.74], [-0.8, 3.18, 20.16], [-5.63, 1.8, 33.15], [-4.37, 2.61, 31.91], [-8.11, 3.96, 31.19], [-5.4, 3.5, 30.58], [-7.2, 3.17, 29.54], [-7.13, 5.01, 28.56], [-6.16, 2.27, 28.14], [-4.4, 2.64, 27.09], [-8.27, 4.07, 26.09], [-5.42, 3.53, 25.64], [-7.18, 3.3, 24.6], [-7.33, 5.2, 23.7], [-6.23, 2.41, 23.04], [-4.37, 2.89, 22.18], [-8.56, 4.46, 21.41], [-3.75, 3.97, 33.15], [-2.49, 4.78, 31.91], [-6.23, 6.12, 31.19], [-3.52, 5.67, 30.58], [-5.33, 5.34, 29.54], [-5.25, 7.17, 28.56], [-4.28, 4.44, 28.14], [-2.52, 4.81, 27.09], [-6.38, 6.27, 26.09], [-3.61, 5.77, 25.57], [-5.48, 5.29, 24.64], [-5.19, 7.2, 23.78], [-4.58, 4.76, 22.91], [-2.64, 4.89, 22.28], [-6.73, 6.61, 21.41], [-7.51, 7.23, 33.15], [-6.25, 0.44, 31.91], [-9.99, 1.79, 31.19], [-7.28, 1.33, 30.58], [-9.08, 1.0, 29.54], [-9.01, 2.84, 28.56], [-8.04, 0.1, 28.14], [-6.28, 0.47, 27.09], [-10.15, 1.92, 26.06], [-7.34, 1.4, 25.57], [-9.17, 0.94, 24.59], [-9.03, 2.87, 23.7], [-8.02, 0.5, 22.97], [-6.1, 0.48, 22.37], [-10.41, 1.98, 21.35], [-11.26, 2.89, 33.15], [-10.0, 3.7, 31.91], [-0.6, 5.04, 31.19], [-11.03, 4.58, 30.58], [-12.84, 4.25, 29.54], [-12.77, 6.09, 28.56], [-11.8, 3.35, 28.14], [-10.04, 3.72, 27.09], [-0.75, 5.15, 26.06], [-11.13, 4.64, 25.55], [-12.92, 4.13, 24.64], [-12.74, 6.0, 23.74], [-11.9, 3.33, 23.05], [-10.02, 3.61, 22.22], [-1.01, 5.37, 21.15], [-9.38, 5.06, 33.15], [-8.13, 5.87, 31.91], [-11.87, 7.21, 31.19], [-9.15, 6.75, 30.58], [-10.96, 6.42, 29.54], [-10.89, 0.67, 28.56], [-9.92, 5.52, 28.14], [-8.16, 5.89, 27.09], [-12.0, 7.33, 26.07], [-9.2, 6.82, 25.73], [-10.86, 6.53, 24.59], [-11.0, 0.74, 23.6], [-10.3, 5.5, 22.92], [-8.46, 6.19, 22.44], [-12.74, 0.08, 20.87], [-13.14, 0.72, 33.15], [-11.88, 1.53, 31.91], [-2.48, 2.87, 31.19], [-12.91, 2.42, 30.58], [-1.57, 2.08, 29.54], [-1.5, 3.92, 28.56], [-0.53, 1.18, 28.14], [-11.92, 1.56, 27.09], [-2.64, 3.02, 26.06], [-12.99, 2.39, 25.63], [-1.65, 2.13, 24.6], [-1.53, 4.01, 23.59], [-0.82, 1.24, 22.98], [-12.13, 1.44, 22.16], [-3.08, 3.57, 20.85], [-1.87, 6.14, 33.15], [-0.61, 6.95, 31.91], [-4.36, 0.7, 31.19], [-1.64, 0.25, 30.58], [-3.45, 7.51, 29.54], [-3.38, 1.75, 28.56], [-2.41, 6.6, 28.14], [-0.65, 6.98, 27.09], [-4.51, 0.83, 26.12], [-1.65, 0.33, 25.67], [-3.38, 0.08, 24.69], [-3.52, 1.83, 23.59], [-2.48, 6.75, 23.18], [-0.61, 6.86, 22.39], [-4.8, 1.15, 21.18]], "relaxed_positions_A": [[-6.58, 1.25, 7.17], [-8.76, 7.57, 8.55], [-8.77, 2.53, 10.65], [-6.57, 1.27, 12.31], [-8.76, 0.0, 14.1], [-8.61, 2.49, 15.94], [-6.76, 1.21, 18.02], [-8.99, 7.44, 19.64], [-8.77, 5.05, 7.17], [-10.96, 3.78, 8.55], [-10.96, 6.33, 10.65], [-8.76, 5.06, 12.31], [-10.96, 3.8, 14.1], [-10.84, 6.28, 15.89], [-8.56, 5.02, 17.83], [-10.93, 4.17, 19.34], [-2.19, 1.25, 7.17], [-4.38, 7.57, 8.55], [-4.38, 2.53, 10.65], [-2.19, 1.27, 12.31], [-4.38, 0.0, 14.1], [-4.45, 2.52, 16.02], [-2.34, 1.27, 18.05], [-3.52, 6.89, 19.95], [-4.38, 5.05, 7.17], [-6.57, 3.78, 8.55], [-6.58, 6.33, 10.65], [-4.38, 5.06, 12.31], [-6.57, 3.8, 14.1], [-6.52, 6.41, 15.96], [-4.49, 5.16, 17.73], [-6.34, 3.82, 19.76], [-10.96, 1.25, 7.17], [-0.0, 7.57, 8.55], [-0.0, 2.53, 10.65], [-10.96, 1.27, 12.31], [0.0, 0.0, 14.1], [-13.15, 2.47, 15.78], [-10.87, 1.42, 17.83], [-13.09, 7.49, 18.68], [-0.0, 5.05, 7.17], [-2.19, 3.78, 8.55], [-2.19, 6.33, 10.65], [0.0, 5.06, 12.31], [-2.19, 3.8, 14.1], [-2.31, 6.31, 15.87], [-0.15, 4.85, 17.67], [-0.73, 3.21, 20.14], [-5.6, 1.82, 33.13], [-4.34, 2.63, 31.89], [-8.09, 3.97, 31.17], [-5.37, 3.51, 30.56], [-7.18, 3.18, 29.52], [-7.11, 5.02, 28.54], [-6.14, 2.28, 28.12], [-4.38, 2.66, 27.06], [-8.24, 4.08, 26.07], [-5.38, 3.51, 25.62], [-7.14, 3.29, 24.58], [-7.28, 5.19, 23.65], [-6.18, 2.36, 23.01], [-4.33, 2.9, 22.12], [-8.53, 4.46, 21.35], [-3.73, 3.99, 33.13], [-2.47, 4.8, 31.89], [-6.21, 6.14, 31.17], [-3.5, 5.68, 30.56], [-5.3, 5.35, 29.52], [-5.23, 7.19, 28.54], [-4.26, 4.45, 28.12], [-2.5, 4.82, 27.06], [-6.35, 6.3, 26.05], [-3.55, 5.77, 25.57], [-5.44, 5.28, 24.63], [-5.14, 7.19, 23.72], [-4.51, 4.75, 22.92], [-2.6, 4.88, 22.22], [-6.72, 6.6, 21.33], [-7.48, 7.24, 33.13], [-6.22, 0.46, 31.89], [-9.96, 1.8, 31.17], [-7.25, 1.35, 30.56], [-9.06, 1.01, 29.52], [-8.99, 2.85, 28.54], [-8.02, 0.11, 28.12], [-6.26, 0.49, 27.06], [-10.13, 1.94, 26.04], [-7.3, 1.43, 25.59], [-9.16, 0.93, 24.57], [-8.97, 2.86, 23.64], [-7.93, 0.44, 23.03], [-6.05, 0.44, 22.32], [-10.36, 1.97, 21.27], [-11.24, 2.9, 33.13], [-9.98, 3.71, 31.89], [-0.57, 5.05, 31.17], [-11.01, 4.6, 30.56], [-12.81, 4.27, 29.52], [-12.74, 6.1, 28.54], [-11.77, 3.37, 28.12], [-10.01, 3.74, 27.06], [-0.72, 5.16, 26.04], [-11.11, 4.62, 25.58], [-12.87, 4.14, 24.62], [-12.69, 6.01, 23.72], [-11.87, 3.31, 23.06], [-9.98, 3.58, 22.18], [-0.9, 5.3, 21.2], [-9.36, 5.07, 33.13], [-8.1, 5.88, 31.89], [-11.84, 7.22, 31.17], [-9.13, 6.77, 30.56], [-10.93, 6.44, 29.52], [-10.86, 0.68, 28.54], [-9.89, 5.53, 28.12], [-8.13, 5.91, 27.06], [-11.97, 7.35, 26.05], [-9.11, 6.83, 25.73], [-10.81, 6.55, 24.58], [-10.98, 0.73, 23.55], [-10.22, 5.42, 22.99], [-8.45, 6.18, 22.46], [-12.72, 0.08, 20.81], [-13.12, 0.73, 33.13], [-11.86, 1.54, 31.89], [-2.45, 2.89, 31.17], [-12.89, 2.43, 30.56], [-1.54, 2.1, 29.52], [-1.47, 3.94, 28.54], [-0.5, 1.2, 28.12], [-11.89, 1.57, 27.06], [-2.62, 3.05, 26.04], [-12.96, 2.42, 25.62], [-1.63, 2.14, 24.58], [-1.49, 4.0, 23.57], [-0.76, 1.26, 22.97], [-12.12, 1.45, 22.1], [-3.0, 3.54, 20.81], [-1.85, 6.16, 33.13], [-0.59, 6.96, 31.89], [-4.33, 0.72, 31.17], [-1.62, 0.26, 30.56], [-3.42, 7.52, 29.52], [-3.35, 1.77, 28.54], [-2.38, 6.62, 28.12], [-0.62, 6.99, 27.06], [-4.47, 0.82, 26.1], [-1.62, 0.34, 25.64], [-3.34, 0.08, 24.66], [-3.46, 1.82, 23.53], [-2.4, 6.72, 23.18], [-0.53, 6.88, 22.38], [-4.7, 1.1, 21.16]], "largest_force_eV_per_A": 0.054}, "notes_on_the_results": {"warnings": ["The joined cell has rearranged, moving an atom of In in InTe by 1.7 Å, and another search could end elsewhere."]}, "run_times": ["structure search with the learned potential PET-MAD and D3 (153 atoms): 430 s on 16 vCPUs (AMD EPYC).", "r²SCAN+rVV10 relaxation of a slab in our DFT code, 5 runs (48 to 153 atoms): 30 to 783 s each on 16 vCPUs (AMD EPYC).", "r²SCAN+rVV10 single point of a slab in our DFT code, 5 runs (48 to 153 atoms): 28 to 458 s each on 16 vCPUs (AMD EPYC, Intel Xeon)."]}